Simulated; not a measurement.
{"formula": "LiLa4CuO8", "space_group": "Cmmm", "property": "band gap under pressure", "method": {"name": "r²SCAN, from cells of slightly less and more volume with the shape and atoms relaxed, at 0 K", "program": "dft", "known_error": "In our tests of r²SCAN on nine mostly stiff crystals without moments, the gap's dE/d ln V was on average 1.0 eV from the measured one and its dE/dP 7 meV per GPa, though a soft crystal's error per GPa can be many times that."}, "notes": ["The remaining notes are on the crystal's structure and ground state.", "In our tests on oxides and fluorides of Cu or Ag that is beyond divalent, the gap in r²SCAN was typically 45 to 65% narrower than HSE06's, which may itself be too wide."], "caution": "Some of these results are doubtful; see the notes after them.", "structure": {"cell": {"a": 5.267, "b": 13.195, "c": 5.259}, "sites": [["Li", "2a", 0, 0, 0], ["La", "4i", 0, 0.3609, 0], ["La", "4j", 0, 0.1377, 0.5], ["Cu", "2c", 0.5, 0, 0.5], ["O", "4i", 0, 0.1785, 0], ["O", "4j", 0, 0.3149, 0.5], ["O", "8o", 0.2578, 0, 0.2561]], "relaxed_in": "r²SCAN", "starting_structure": "a measured one from the Crystallography Open Database"}, "values": {"gap_slope_with_pressure_meV_per_GPa": 3.6, "gap_slope_with_log_volume_eV": -0.54, "least_direct_gap_slope_with_log_volume_eV": -0.65, "hydrostatic_bulk_modulus_GPa": 150}, "ground_state": {"method": "r²SCAN", "program": "dft", "energy_above_hull_meV_per_atom": 0, "band_gap_eV": 1.14, "magnetic_order": "none"}, "notes_on_the_results": {"notes": ["With 2% less and more volume (steps of 0.02 in ln V), and the shape and atoms relaxed, the pressure changes by +3.14 and −2.85 GPa, which is a bulk modulus of 150 GPa. Each 1% of volume changes a by 0.37%, b by 0.26% and c by 0.37%.", "The r²SCAN gap changes by +12 meV when squeezed and by −10 meV when stretched, so dE/d ln V is −0.54 eV and dE/dP is 3.6 meV per GPa.", "The least direct gap changes by +14 meV when squeezed and by −12 meV when stretched, so its dE/d ln V is −0.65 eV and its dE/dP is 4.3 meV per GPa.", "Its elastic constants didn't settle whether the structure is mechanically stable, and these results are for it with its symmetry kept.", "A slope of under 1 eV in the volume is within the method's error, so even its sign is unsure.", "The remaining notes are on the crystal's structure and ground state.", "Learned potentials relaxed some other structures of this formula and put them higher, and DFT didn't calculate them, so one may still be lower."]}, "run_times": {"this_property": ["r²SCAN relaxation in a fixed cell, 6 runs (14 atoms, 200 k-points): from 8 s (3 steps) to 15 s (4 steps) on 16 vCPUs (AMD EPYC), summing to 70 s.", "r²SCAN single point with band energies, 3 runs (14 atoms, 75 k-points, bands at 50 k-points): 16 to 18 s each on 4 vCPUs (AMD EPYC), summing to 50 s.", "Together these used 22 vCPU-minutes."]}}